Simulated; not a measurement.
{"property": "hyperfine couplings of a paramagnetic defect, as ESR and ENDOR would see them", "host": "zinc-blende GaAs", "formula": "GaAs", "defect": "an interstitial Co", "symbol": "Co_i", "charge": 1, "spin_S": "1", "method": "Every coupling is calculated by DFT, and not measured, in the plane-wave PAW program VASP 6.6.1 (a patched build), with the tensors as in Szász, Hornos, Marsman and Gali (Phys. Rev. B 88, 075202). Each is under its method's name: the screened hybrid HSE06; DD-PBE0, an unscreened hybrid with a share of 1/ε∞ = 0.086 of exact exchange (with ε∞ from r²SCAN in our DFT code); the meta-GGA r²SCAN; or the GGA PBEsol. With less exact exchange a trapped carrier tends to spread further. The cell has 216 sites, on r²SCAN's lattice from our DFT code, with one mean-value k-point, a cutoff of 400 eV and the PAW files As_GW, Co_pv and Ga_GW. The starting structure and the spin came from an earlier search over sites, shapes and spins, in r²SCAN and HSE06 in our DFT code. HSE06 relaxed it at that spin, aiming at forces under 0.05 eV/Å. Each method was then made self-consistent at that one structure and spin, from HSE06's orbitals. To show the one k-point's error, which is probably smaller in the hybrids, PBEsol was also run on a 2×2×2 Monkhorst–Pack mesh. The contact term includes VASP's perturbative term for the core's polarisation at Co, which VASP finds with a GGA's potential in every method. It leaves out the frozen core's polarisation at As and Ga. No quadrupole coupling is given for Ga, as the field gradient there depends too much on the PAW file or on spin–orbit coupling. No zero-field splitting is given, since this method can't give one for spins on heavier atoms or on separate anions. The calculation is scalar-relativistic, with no spin–orbit coupling, and so has no g shift and no orbital term. It has no vibrations either. Nuclear spins, moments and abundances are from EasySpin's table, after Stone (IAEA INDC(NDS)-0658 and 0650).", "lab_check": "For transition-metal guests' own nuclei, the method missed its check against 28 measured couplings: HSE06's median error in a coupling's size was 39%, with 8 within 30%. DD-PBE0's was 39%, r²SCAN's 51% and PBEsol's 48%. Even the 16 d³ and d⁵ ions of V to Fe, which have little orbital moment, were all too small in size in HSE06, by 30 to 57%. The 5 d⁷ and d⁸ ions of Co, Ni and Cu, whose orbital term is left out, were all too large, by 15 to 216%. For nuclei other than transition-metal guests' own, the method passed its check against 73 measured couplings of 45 centres: HSE06's median error in a coupling's size was 7%, with 65 within 30%. DD-PBE0's was 7%, r²SCAN's 10% and PBEsol's 19%. HSE06's median error in 16 measured quadrupole couplings' sizes was 8%, and 58 of 71 centres had the point group of their source's model. Signs weren't checked, and many of the measured values were read from abstracts or from others' tables. Another 8 measured centres have no finished calculation.", "known_error": "In tests in HSE06 on a few centres, the largest coupling of the atom with the most spin changed by up to 7% in a cell twice as large (5 centres, in SiC, AlN, Si₃N₄ and HfO₂), by up to 3% with a higher cutoff and finer grids (9 centres), and by under 1% when relaxed further (10). In the first two of those tests, weaker couplings changed by up to 11% and 6%. All of those were at the Γ point. For five more centres in smaller cells of InGaZnO₄, In₂O₃ and ZnO, three of them at a mean-value point, the higher cutoff and finer grids changed none by over 4%. In narrower gaps the spin reaches further, and the errors are larger: for Se⁺ in Si, in PBEsol, 512 sites on a mesh changed the nearest Si's coupling by about 20%, and a weaker one by over a factor of two. Each PAW file was tested on a few small radicals or free ions, against all-electron X2C in PySCF in the same functional, with the coupling's operator by our own code. Each isotope below has VASP's error in a for the worst test with s-like spin, and for the worst with pure p or d spin, whose a comes from polarisation alone, where there was such a test. Those errors are percentages of the all-electron HSE06 value, and a positive one lies on the side away from zero. With p or d spin, much of r²SCAN's and PBEsol's difference from HSE06 in a is this error in the core's treatment, so b and the atoms' spins compare the functionals more fairly. The field gradients weren't tested in that way. Quadrupole couplings of B, Zn, Ga, Ge and In may be somewhat off. Searching 47 defects again, with three times the random moves, found a state that was over 0.1 eV lower at 5 of their 154 stable charges (3%), all in oxides.", "definitions": "Couplings are for H = S·A·I, with the state's whole spin S, and include the sign of the isotope's magnetic moment. The isotropic part a is the contact term. The axial part b is half of the dipolar principal value of largest size, so an axial tensor has a + 2b along its axis and a − b across it. At g = 2, 28.0 MHz splits a line by 1 mT. Vzz is the electric field gradient's principal value of largest size, and η is |Vxx − Vyy|/|Vzz|. In the methods other than HSE06, b and Vzz are from the principal values whose axes lie nearest to HSE06's. An atom's spin is the net spin, in electrons, of all the space that is nearer to it than to any other atom, so a vacancy's is shared among its neighbours. The parts by angular momentum are those within its PAW sphere, which misses much of a diffuse orbital and can take in some of a neighbour's. Places are in Å from the defect's middle. They and the axes are in the Cartesian frame of the primitive cell below. A small v is a vacancy.", "notes": ["Spin lies in the d shell of Co. Except in high-spin d⁵ and octahedral d³, the missing orbital term can change its couplings by up to a factor of three, or even their sign."], "structure_in_HSE06": {"in_words": "One Co lies between the sites, with 4 Ga at 2.57 Å and 6 As at 2.83 Å.", "atoms_as_element_x_y_z_spin": ["Co 0.00 0.00 0.00 1.90", "Ga 1.48 1.48 1.48 0.00", "Ga -1.48 -1.48 1.48 0.00", "Ga 1.48 -1.48 -1.48 0.00", "Ga -1.49 1.48 -1.48 0.00", "As 0.00 2.83 0.00 0.00", "As 0.00 0.00 2.83 0.00", "As 0.00 0.00 -2.83 0.00", "As 2.83 0.00 0.00 0.00", "As -2.83 0.00 0.00 0.00", "As 0.00 -2.83 0.00 0.00"]}, "spin_on_all_atoms_by_element": {"HSE06": {"As": 0.03, "Co": 1.9, "Ga": 0.07}, "DD-PBE0": {"As": 0.11, "Co": 1.78, "Ga": 0.11}, "r²SCAN": {"As": 0.08, "Co": 1.82, "Ga": 0.1}, "PBEsol": {"As": 0.21, "Co": 1.64, "Ga": 0.14}, "PBEsol on the mesh": {"As": 0.21, "Co": 1.64, "Ga": 0.15}}, "isotopes": {"⁵⁹Co": {"I": "7/2", "γ/2π_MHz/T": 10.077, "Q_barn": 0.42, "natural_abundance_percent": 100.0, "tests_on_radicals": {"with pure d spin": {"all_electron_a_in_HSE06_MHz": -307, "VASP's_error_percent": {"HSE06": 6, "r²SCAN": 34, "PBEsol": 7}}}}, "⁷⁵As": {"I": "3/2", "γ/2π_MHz/T": 7.315, "Q_barn": 0.314, "natural_abundance_percent": 100.0, "tests_on_radicals": {"with s-like spin": {"all_electron_a_in_HSE06_MHz": 1127, "VASP's_error_percent": {"HSE06": 2, "r²SCAN": -3, "PBEsol": 3}}, "with pure p spin": {"all_electron_a_in_HSE06_MHz": -25.0, "VASP's_error_percent": {"HSE06": 43, "r²SCAN": 218, "PBEsol": -30}}, "VASP's_error_in_b_in_HSE06_percent": 1}}, "⁶⁹Ga": {"I": "3/2", "γ/2π_MHz/T": 10.248, "Q_barn": 0.171, "natural_abundance_percent": 60.108, "tests_on_radicals": {"with s-like spin": {"all_electron_a_in_HSE06_MHz": 1783, "VASP's_error_percent": {"HSE06": 1, "r²SCAN": -4, "PBEsol": 1}}, "with pure p spin": {"all_electron_a_in_HSE06_MHz": -310, "VASP's_error_percent": {"HSE06": 6, "r²SCAN": 39, "PBEsol": 2}}, "VASP's_error_in_b_in_HSE06_percent": 3}}}, "about_the_shells": "No symmetry was imposed on the runs. The approximate point group has those of the crystal's operations that keep the nearby atoms within 0.07 Å (0.2 Å in a flexible network, if its bonds match), and the main spins and their couplings within 15%, in HSE06 or on a mesh if one was run. Spins and tensors are averaged over it, since the supercell and its k-point often have less symmetry than the defect. Where they split like nuclei by more than that, the group found is too low. A shell is the nuclei of one element that lie about as far from the defect's middle and whose principal values match within about 5% of the largest, by symmetry or by chance. Its values are their mean, and its place, neighbours and axis are those of one of them. Only the defect's own atoms, those with the most spin and the most strongly coupled are given, and none that lies nearly as close to the defect's image in the next cell. The values are for one frozen structure, whose spin can be gathered on fewer atoms than ESR finds. A real centre that hops or tunnels between like distortions shows their average, and one on another of the host's sites may differ.", "approximate_point_group": "Td", "shells": [{"nucleus": "⁵⁹Co", "count": 1, "role": "the defect's own and the one with the most spin in HSE06", "place_Å": "0.00 0.00 0.00", "neighbours": "4 Ga at 2.57 Å and 6 As at 2.83 Å", "spin_on_each_atom": {"HSE06": 1.897, "DD-PBE0": 1.785, "r²SCAN": 1.823, "PBEsol": 1.64, "PBEsol on the mesh": 1.64}, "spin_in_its_sphere_in_HSE06": {"s": 0.01, "p": 0.008, "d": 1.873}, "isotropic_a_MHz": {"HSE06": -136, "DD-PBE0": -119, "r²SCAN": -96.2, "PBEsol": -107, "PBEsol on the mesh": -107}, "core's_part_of_a_in_HSE06_MHz": -238, "axial_b_MHz": {"HSE06": 0.0, "DD-PBE0": 0.0, "r²SCAN": 0.0, "PBEsol": 0.0, "PBEsol on the mesh": 0.0}, "principal_values_in_HSE06_MHz": [-136, -136, -136], "quadrupole_coupling_eQVzz/h_MHz": {"HSE06": 0.0, "DD-PBE0": 0.0, "r²SCAN": 0.0, "PBEsol": 0.0, "PBEsol on the mesh": 0.0}}, {"nucleus": "⁷⁵As", "count": 6, "place_Å": "0.00 0.00 -2.83", "from_the_nearest_atom_with_the_most_spin_Å": 2.83, "neighbours": "4 Ga at 2.47 to 2.49 Å and 1 Co at 2.83 Å", "spin_on_each_atom": {"HSE06": 0.0, "DD-PBE0": 0.008, "r²SCAN": 0.005, "PBEsol": 0.017, "PBEsol on the mesh": 0.017}, "spin_in_its_sphere_in_HSE06": {"s": 0.003, "p": -0.001, "d": 0.001}, "isotropic_a_MHz": {"HSE06": 36.4, "DD-PBE0": 39.0, "r²SCAN": 38.8, "PBEsol": 39.9, "PBEsol on the mesh": 40.1}, "axial_b_MHz": {"HSE06": 1.81, "DD-PBE0": 3.37, "r²SCAN": 2.85, "PBEsol": 5.25, "PBEsol on the mesh": 5.24}, "principal_values_in_HSE06_MHz": [40.1, 35.9, 33.4], "axis_of_b_in_HSE06": "0.00 0.00 1.00", "quadrupole_coupling_eQVzz/h_MHz": {"HSE06": 30.5, "DD-PBE0": 36.7, "r²SCAN": 34.2, "PBEsol": 42.8, "PBEsol on the mesh": 42.8}, "η_in_HSE06": 0.13}, {"nucleus": "⁶⁹Ga", "count": 12, "place_Å": "-1.43 -4.25 -1.43", "from_the_nearest_atom_with_the_most_spin_Å": 4.71, "neighbours": "4 As at 2.45 to 2.47 Å", "spin_on_each_atom": {"HSE06": 0.005, "DD-PBE0": 0.006, "r²SCAN": 0.006, "PBEsol": 0.008, "PBEsol on the mesh": 0.008}, "spin_in_its_sphere_in_HSE06": {"s": 0.001, "p": 0.003}, "isotropic_a_MHz": {"HSE06": 10.3, "DD-PBE0": 11.4, "r²SCAN": 11.3, "PBEsol": 11.8, "PBEsol on the mesh": 11.9}, "axial_b_MHz": {"HSE06": 0.72, "DD-PBE0": 0.98, "r²SCAN": 0.94, "PBEsol": 1.22, "PBEsol on the mesh": 1.22}, "principal_values_in_HSE06_MHz": [11.7, 9.69, 9.46], "axis_of_b_in_HSE06": "0.63 0.46 0.63"}, {"nucleus": "⁷⁵As", "count": 4, "place_Å": "2.88 -2.88 -2.87", "from_the_nearest_atom_with_the_most_spin_Å": 4.98, "neighbours": "4 Ga at 2.41 to 2.46 Å", "spin_on_each_atom": {"HSE06": -0.001, "DD-PBE0": 0.0, "r²SCAN": -0.001, "PBEsol": 0.0, "PBEsol on the mesh": 0.0}, "isotropic_a_MHz": {"HSE06": -2.06, "DD-PBE0": -2.22, "r²SCAN": -1.84, "PBEsol": -2.83, "PBEsol on the mesh": -2.74}, "axial_b_MHz": {"HSE06": -0.02, "DD-PBE0": 0.0, "r²SCAN": -0.02, "PBEsol": -0.01, "PBEsol on the mesh": -0.01}, "principal_values_in_HSE06_MHz": [-2.09, -2.04, -2.04], "quadrupole_coupling_eQVzz/h_MHz": {"HSE06": 31.7, "DD-PBE0": 30.4, "r²SCAN": 30.7, "PBEsol": 28.5, "PBEsol on the mesh": 28.5}, "η_in_HSE06": 0.0}, {"nucleus": "⁶⁹Ga", "count": 4, "place_Å": "-1.49 1.48 -1.48", "from_the_nearest_atom_with_the_most_spin_Å": 2.57, "neighbours": "4 As at 2.41 to 2.49 Å and 1 Co at 2.57 Å", "spin_on_each_atom": {"HSE06": 0.001, "DD-PBE0": 0.002, "r²SCAN": 0.003, "PBEsol": 0.004, "PBEsol on the mesh": 0.004}, "spin_in_its_sphere_in_HSE06": {"p": 0.005, "d": -0.004}, "isotropic_a_MHz": {"HSE06": -0.1, "DD-PBE0": -4.12, "r²SCAN": -1.03, "PBEsol": -8.74, "PBEsol on the mesh": -8.69}, "axial_b_MHz": {"HSE06": -0.95, "DD-PBE0": -1.35, "r²SCAN": -1.47, "PBEsol": -1.74, "PBEsol on the mesh": -1.74}, "principal_values_in_HSE06_MHz": [-2.0, 0.85, 0.85], "axis_of_b_in_HSE06": "0.58 -0.58 0.58"}, {"nucleus": "⁷⁵As", "count": 24, "place_Å": "2.83 0.00 -5.67", "from_the_nearest_atom_with_the_most_spin_Å": 6.34, "neighbours": "4 Ga at 2.45 to 2.46 Å", "spin_on_each_atom": {"HSE06": 0.001, "DD-PBE0": 0.002, "r²SCAN": 0.002, "PBEsol": 0.003, "PBEsol on the mesh": 0.003}, "isotropic_a_MHz": {"HSE06": 1.45, "DD-PBE0": 1.73, "r²SCAN": 1.8, "PBEsol": 1.96, "PBEsol on the mesh": 2.04}, "axial_b_MHz": {"HSE06": 0.22, "DD-PBE0": 0.38, "r²SCAN": 0.34, "PBEsol": 0.64, "PBEsol on the mesh": 0.64}, "principal_values_in_HSE06_MHz": [1.89, 1.26, 1.21], "axis_of_b_in_HSE06": "-0.61 0.37 0.70", "quadrupole_coupling_eQVzz/h_MHz": {"HSE06": 3.58, "DD-PBE0": 3.5, "r²SCAN": 3.52, "PBEsol": 3.52, "PBEsol on the mesh": 3.51}, "η_in_HSE06": 0.82}, {"nucleus": "⁶⁹Ga", "count": 24, "place_Å": "1.42 4.25 -7.09", "from_the_nearest_atom_with_the_most_spin_Å": 8.39, "neighbours": "4 As at 2.45 to 2.46 Å", "spin_on_each_atom": {"HSE06": 0.0, "DD-PBE0": 0.001, "r²SCAN": 0.001, "PBEsol": 0.001, "PBEsol on the mesh": 0.001}, "isotropic_a_MHz": {"HSE06": 1.05, "DD-PBE0": 1.36, "r²SCAN": 1.28, "PBEsol": 1.58, "PBEsol on the mesh": 1.61}, "axial_b_MHz": {"HSE06": 0.07, "DD-PBE0": 0.1, "r²SCAN": 0.1, "PBEsol": 0.16, "PBEsol on the mesh": 0.16}, "principal_values_in_HSE06_MHz": [1.18, 1.01, 0.96], "axis_of_b_in_HSE06": "-0.55 -0.47 0.69"}], "agreement_between_methods": {"about": "Each is against HSE06. The overlap is 1 − Σ|s − s′|/Σ(|s| + |s′|) over all atoms, and is 1 where their spins are the same. The counts and the mean are over the shells above that have a principal value of 5 MHz or more in HSE06, and the mean is of the changes' sizes, in the principal value whose axis lies nearest to that of HSE06's largest.", "DD-PBE0": {"overlap_of_the_atoms'_spins": 0.94, "shells_with_the_same_sign_of_a": "3 of 3", "same_strongest_shell": true, "mean_change_in_the_largest_principal_value_percent": 13}, "r²SCAN": {"overlap_of_the_atoms'_spins": 0.96, "shells_with_the_same_sign_of_a": "3 of 3", "same_strongest_shell": true, "mean_change_in_the_largest_principal_value_percent": 17}, "PBEsol": {"overlap_of_the_atoms'_spins": 0.87, "shells_with_the_same_sign_of_a": "3 of 3", "same_strongest_shell": true, "mean_change_in_the_largest_principal_value_percent": 23}}, "host_crystal": {"space_group": "F-43m", "primitive_cell_Å": ["2.8340 -2.8341 0.0000", "-2.8340 0.0000 -2.8340", "2.8340 2.8341 0.0000"], "supercell_matrix": [[3, 6, 3], [3, 0, 3], [3, 0, -3]], "nearest_image_Å": 17}, "run_times": ["a rough start in PBEsol or PBEsol+U, an HSE06 relaxation, and the couplings in HSE06 and then in the three other methods, and in PBEsol on a mesh, in VASP (217 atoms): 22,888 s on 32 vCPUs (AMD EPYC)."]}